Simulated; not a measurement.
{"formula": "GdYBr6", "space_group": "C2", "property": "effective masses", "method": {"name": "r²SCAN+rVV10 without spin–orbit coupling or phonons, as the bare bands' conductivity masses, averaged over each edge's carriers at 300 K", "program": "The DFT code and BoltzTraP2 26.3.1"}, "notes": ["The layers lie in the ab plane.", "A carrier's mass is the harmonic mean over directions.", "The distance to the next band is the least at one k-point, among the states within 0.1 eV of the edge.", "A density-of-states mass is that of one band with both spins which would hold as many carriers.", "Spin–orbit coupling on its heavy atoms can change the masses markedly.", "The moments are held in their order, which a real crystal may have lost at 300 K. Another order, even of nearly the same energy, can halve or double a heavy mass.", "Values are capped at 50 mₑ. A heavier mass is only rough, and the interpolation's noise can make it far too light.", "Coordinates of k are in the reciprocal axes of the conventional cell.", "The remaining notes are on the crystal's structure and ground state.", "The gap of a halide in r²SCAN+rVV10 is typically 25 to 35% too narrow, by our tests.", "r²SCAN+rVV10 can choose the wrong magnetic order, or give one to a crystal that really has none."], "caution": "Some of these results are doubtful; see the notes after them.", "structure": {"cell": {"a": 7.129, "b": 12.315, "c": 6.783, "beta": 110.45}, "sites": [["Gd", "2a", 0, 0, 0], ["Y", "2a", 0, 0.6672, 0], ["Br", "4c", 0.2413, 0.6605, 0.7522], ["Br", "4c", 0.2306, 0.832, 0.2548], ["Br", "4c", 0.2457, 0.0086, 0.7515]], "relaxed_in": "r²SCAN+rVV10", "starting_structure": "a calculated one from the Open Quantum Materials Database"}, "values": {"electron_mass_mₑ": "over 50", "electron_masses_by_direction_mₑ": {"along b": "over 50", "along a": "over 50", "normal to the ab plane": "over 50"}, "electron_mass_within_layers_mₑ": "over 50", "electron_density_of_states_mass_mₑ": 29, "effective_density_of_conduction_states_at_300_K_per_cm3": 3.9e+21, "conduction_bottom_at": "zone-boundary point k = (0, 1, 0.5)", "distance_to_the_next_conduction_band_of_its_spin_eV": 0.03, "distance_to_the_conduction_bottom_of_the_other_spin_eV": 0.54, "hole_mass_mₑ": 1.5, "hole_masses_by_direction_mₑ": {"normal to the ab plane": 0.69, "along a": 3.2, "along b": 4.8}, "hole_mass_within_layers_mₑ": 3.9, "hole_density_of_states_mass_mₑ": 1.4, "effective_density_of_valence_states_at_300_K_per_cm3": 4.3e+19, "valence_top_at": "Γ", "distance_to_the_next_valence_band_of_its_spin_eV": 0.14, "distance_to_the_valence_top_of_the_other_spin_eV": 0.1}, "ground_state": {"method": "r²SCAN+rVV10", "program": "dft", "energy_above_hull_meV_per_atom": 14, "magnetic_order": "ferromagnetic", "kind_of_order_is_decided_in_this_method": false}, "notes_on_the_results": {"notes": ["Electrons, whose edge lies at the zone-boundary point k = (0, 1, 0.5): 500 mₑ along b, 510 along a and 1600 normal to the ab plane, with a harmonic mean of 650. Within the layers the mass runs from 500 mₑ along b to 510 along a, with a harmonic mean of 500. Their density-of-states mass, that of one band with both spins which would hold as many carriers as all their valleys do, is 28.8 mₑ. At the edge's own wavevector, the next band of its spin lies 0.06 eV higher. Among the states within 0.1 eV of the edge, that vertical distance falls to about 0.03 eV. The other spin's edge lies about 0.54 eV higher.", "HSE06 puts the conduction bottom at zone-boundary point k = (0, 1, 0), so the electrons' masses may differ from these.", "The conduction bottom is probably gadolinium's empty 4f level, as it chiefly was in 161 of the 162 similar crystals with such heavy electrons whose edges we analysed. The electrons' masses then depend strongly on where that level falls, and in one repeat a second code's was nearly three times as heavy.", "The remaining notes are on the crystal's structure and ground state.", "The magnetic order is undecided, since the lowest states are too close to rank with confidence.", "The gap depends on the order: in r²SCAN+rVV10 and on the same k-points, another state, with opposed spins and no net moment, has a gap that is 0.05 eV wider."], "on_the_method": {"known_error": "We have no test on magnets or on bands as narrow as its electrons', whose masses depend strongly on the functional, and whose real carriers often hop as small polarons."}}, "run_times": {"this_property": ["r²SCAN+rVV10 single point with band energies, 5 runs (8 atoms, 160 k-points, spin-polarised): from 18 s (bands at 63 k-points) to 36 s (bands at 320 k-points) on 16 vCPUs, summing to 2.5 min.", "BoltzTraP2, band interpolation and Boltzmann transport (8 atoms, 17 bands, 576 irreducible k-points): 9 s on 4 vCPUs (AMD EPYC).", "Together these used 41 vCPU-minutes."]}}